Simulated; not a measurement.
{"formula": "ScTaVO6", "space_group": "P4_2nm", "property": "phonon spectrum", "method": {"name": "harmonic phonons by finite displacements in r²SCAN+U", "program": "Our DFT code for the forces and phonopy 4.13 for the interpolation, with our own scripts for the force constants and sums", "known_error": "In our tests of r²SCAN, 11 of 136 crystals with a measured structure had an imaginary mode, and in 7 crystals whose lowest mode was at 20i to 73i cm⁻¹, VASP's lay within 9 cm⁻¹ of it."}, "notes": ["The force constants are from frozen waves at 6 distinct wavevectors, on a superlattice that is at least 9 Å across.", "The LO–TO splitting is from Born charges and ε∞ found by perturbation theory in our DFT code with PBEsol+U, on the crystal as relaxed in PBEsol+U, with a U of 2.4 eV on V, so the longitudinal modes and the highest frequency are less sure than the rest.", "The zone's boundary is listed only where a wave doubles the cell.", "The dispersion's lines are in the reciprocal axes of the conventional cell, and run from Γ up to the wave that doubles the primitive cell. A point with * is interpolated, which is least sure for the lowest branches, and can make a real mode imaginary. At ζ = 0 the longitudinal modes have their shift for that direction. On a superlattice under 10 Å across, a low mode with * can be off by half or more, as one was in our test of HfVGe.", "A negative frequency is an imaginary one.", "The values leave out spin–orbit coupling.", "The remaining notes are on the crystal's structure and ground state.", "r²SCAN+U can choose the wrong magnetic order, or give one to a crystal that really has none.", "A U can give moments to a compound with one d electron that really has none, as it does the metal SrVO₃, and VO₂, whose ions really pair."], "caution": "Some of these results are doubtful; see the notes after them.", "values": {"has_imaginary_modes": true, "most_imaginary_frequency_cm-1": -86, "most_imaginary_at": "Γ", "highest_frequency_cm-1": 840, "optical_frequencies_at_gamma_cm-1": [-86, -86, 96, 96, 114, 135, 178, 178, 212, 220, 231, 240, 240, 257, 259, 259, 282, 282, 300, 309, 309, 324, 347, 351, 351, 365, 396, 396, 403, 421, 421, 422, 431, 448, 448, 482, 482, 484, 499, 514, 525, 525, 560, 560, 587, 594, 686, 709, 711, 808, 840], "frequencies_at_zone_boundary_cm-1": {"A": [-80, -80, 75, 75, 125, 125, 140, 158, 195, 195, 221, 221, 234, 235, 238, 238, 239, 241, 277, 277, 302, 312, 317, 317, 318, 328, 329, 353, 387, 395, 396, 396, 413, 413, 429, 437, 449, 452, 452, 461, 466, 466, 485, 485, 518, 518, 572, 572, 692, 699, 756, 764, 806, 812], "Z": [-79, -79, 65, 65, 100, 100, 131, 131, 154, 154, 157, 157, 218, 218, 223, 223, 259, 259, 285, 285, 292, 292, 315, 315, 353, 353, 367, 367, 400, 400, 420, 420, 423, 423, 446, 446, 447, 447, 478, 478, 514, 514, 524, 524, 560, 560, 588, 588, 683, 683, 725, 725, 827, 827], "M": [-75, -75, 70, 70, 99, 99, 116, 116, 185, 185, 219, 219, 237, 237, 258, 258, 282, 282, 298, 298, 304, 304, 325, 325, 326, 326, 343, 343, 353, 353, 372, 372, 418, 418, 421, 421, 448, 448, 464, 464, 468, 468, 492, 492, 519, 519, 573, 573, 699, 699, 756, 756, 812, 812], "X": [-27, -27, 125, 125, 128, 128, 159, 159, 179, 179, 192, 192, 233, 233, 244, 244, 262, 262, 269, 269, 297, 297, 309, 309, 334, 334, 349, 349, 380, 380, 390, 390, 420, 420, 427, 427, 449, 449, 478, 478, 498, 498, 528, 528, 550, 550, 627, 627, 677, 677, 742, 742, 828, 828], "R": [-20, -20, 118, 118, 124, 124, 174, 174, 180, 180, 204, 204, 218, 218, 242, 242, 248, 248, 267, 267, 294, 294, 316, 316, 338, 338, 350, 350, 368, 368, 399, 399, 420, 420, 432, 432, 459, 459, 477, 477, 496, 496, 524, 524, 549, 549, 629, 629, 670, 670, 752, 752, 821, 821]}, "dispersion_cm-1": {"(ζ, 0, 0)": {"ζ = 0": [-86, 0, 0, 0, 56, 96, 114, 135, 150, 178, 212, 220, 228, 231, 240, 256, 257, 259, 268, 282, 300, 302, 309, 324, 347, 347, 351, 365, 382, 396, 401, 403, 421, 422, 429, 431, 448, 450, 482, 484, 499, 508, 514, 525, 550, 560, 587, 594, 686, 709, 711, 773, 807, 840], "ζ = 1/4*": [-4, 46, 82, 95, 98, 114, 136, 140, 164, 179, 205, 208, 220, 226, 231, 245, 254, 267, 268, 290, 293, 300, 307, 323, 335, 341, 353, 365, 374, 385, 396, 413, 415, 420, 426, 431, 443, 450, 478, 482, 495, 498, 516, 527, 550, 557, 598, 619, 688, 697, 716, 769, 812, 838], "ζ = 1/2": [-27, -27, 125, 125, 128, 128, 159, 159, 179, 179, 192, 192, 233, 233, 244, 244, 262, 262, 269, 269, 297, 297, 309, 309, 334, 334, 349, 349, 380, 380, 390, 390, 420, 420, 427, 427, 449, 449, 478, 478, 498, 498, 528, 528, 550, 550, 627, 627, 677, 677, 742, 742, 828, 828]}, "(ζ, ζ, 0)": {"ζ = 0": [-86, 0, 0, 0, 56, 96, 114, 135, 150, 178, 212, 220, 228, 231, 240, 256, 257, 259, 268, 282, 300, 302, 309, 324, 347, 347, 351, 365, 382, 396, 401, 403, 421, 422, 429, 431, 448, 450, 482, 484, 499, 508, 514, 525, 550, 560, 587, 594, 686, 709, 711, 773, 807, 840], "ζ = 1/4*": [-32, 31, 77, 83, 115, 123, 125, 159, 180, 186, 201, 206, 214, 234, 244, 250, 254, 275, 276, 286, 290, 298, 309, 317, 335, 344, 350, 363, 369, 380, 384, 394, 409, 422, 426, 435, 442, 458, 468, 473, 490, 491, 504, 524, 525, 569, 573, 611, 672, 710, 730, 773, 820, 829], "ζ = 1/2": [-75, -75, 70, 70, 99, 99, 116, 116, 185, 185, 219, 219, 237, 237, 258, 258, 282, 282, 298, 298, 304, 304, 325, 325, 326, 326, 343, 343, 353, 353, 372, 372, 418, 418, 421, 421, 448, 448, 464, 464, 468, 468, 492, 492, 519, 519, 573, 573, 699, 699, 756, 756, 812, 812]}, "(0, 0, ζ)": {"ζ = 0": [-86, -86, 0, 0, 0, 96, 96, 114, 135, 178, 178, 212, 220, 240, 240, 257, 259, 259, 272, 282, 282, 309, 309, 324, 347, 351, 351, 361, 396, 396, 403, 421, 421, 422, 431, 448, 448, 479, 482, 482, 496, 514, 525, 525, 560, 560, 587, 594, 674, 686, 711, 729, 808, 840], "ζ = 1/4*": [-82, -82, 38, 38, 74, 100, 100, 130, 141, 166, 166, 183, 229, 229, 236, 251, 253, 259, 259, 288, 288, 312, 312, 312, 352, 352, 357, 366, 398, 398, 409, 422, 422, 428, 429, 447, 447, 466, 480, 480, 506, 515, 525, 525, 560, 560, 587, 592, 678, 685, 718, 728, 814, 837], "ζ = 1/2": [-79, -79, 65, 65, 100, 100, 131, 131, 154, 154, 157, 157, 218, 218, 223, 223, 259, 259, 285, 285, 292, 292, 315, 315, 353, 353, 367, 367, 400, 400, 420, 420, 423, 423, 446, 446, 447, 447, 478, 478, 514, 514, 524, 524, 560, 560, 588, 588, 683, 683, 725, 725, 827, 827]}}, "density_of_states": {"bin_width_cm-1": 50, "percent_of_modes": [2, 3, 7, 7, 10, 9, 10, 9, 11, 9, 6, 4, 2, 3, 2, 2, 4], "percent_imaginary": 1.5}, "mean_frequency_cm-1": null, "zero_point_energy_meV_per_atom": null, "vibrational_entropy_J_per_K_mol_atoms": null, "isochoric_heat_capacity_J_per_K_mol_atoms": null}, "structure": {"cell": {"a": 4.66, "c": 9.236}, "sites": [["Sc", "2a", 0, 0, 0], ["Ta", "2a", 0, 0, 0.3382], ["V", "2a", 0, 0, 0.6698], ["O", "4c", 0.1871, 0.1871, 0.5052], ["O", "4c", 0.201, 0.201, 0.8274], ["O", "4c", 0.2107, 0.2107, 0.1803]], "relaxed_in": "r²SCAN+U (U = 1 eV on V)", "starting_structure": "a calculated one from the Alexandria database"}, "ground_state": {"method": "r²SCAN+U", "program": "our DFT code", "energy_above_hull_meV_per_atom": 50, "magnetic_order": "ferromagnetic"}, "notes_on_the_results": {"notes": ["There are imaginary modes at 6 of the 6 wavevectors that were calculated. The lowest calculated mode is 86i cm⁻¹ at Γ. It has 36% of its kinetic energy on Ta, 31% on V and 31% on O, and moves the atoms mostly perpendicular to c. V moves furthest. So the crystal would distort at 0 K, unless zero-point motion prevents it. Heat can make such a structure stable, which harmonic phonons can't show.", "The optical frequencies at Γ are without the shift of the longitudinal modes, which takes none above the highest.", "The sums over the modes don't count as values, since they need every mode to be real. With every imaginary mode, which is 1.5% of all, taken as a real one of the same size, the sums over the zone give a mean frequency of 371 cm⁻¹, a zero-point energy of 69.1 meV per atom, and at 298 K an entropy of 18.7 and a heat capacity of 18.8 J/(K·mol of atoms). The lowest gap in the spectrum runs from 632 to 666 cm⁻¹.", "The forces are those of its calculated ferromagnetic order at 0 K."]}, "run_times": {"this_property": ["Our DFT code, r²SCAN+U single point (18 atoms, 128 k-points, spin-polarised): 36 s on 4 vCPUs (AMD EPYC).", "Our DFT code, r²SCAN+U single point, 73 runs (spin-polarised): from 27 s (18 atoms, 128 k-points) to 1.8 min (36 atoms, 64 k-points) on 16 vCPUs, summing to 81 min.", "Our DFT code, PBEsol+U single point, 5 runs (18 atoms, spin-polarised): from 7 s (32 k-points, light settings) to 22 s (192 k-points) on 4 vCPUs (AMD EPYC), summing to 64 s.", "Our DFT code, PBEsol+U search for the lowest filling of the orbitals, 2 runs (18 atoms, 18 k-points, spin-polarised, light settings): 7 to 28 s each on 4 vCPUs (AMD EPYC).", "Our DFT code, PBEsol+U relaxation (18 atoms, 75 k-points, spin-polarised, 6 steps): 29 s on 4 vCPUs (AMD EPYC).", "Our DFT code, PBEsol+U single point with band energies, 2 runs (18 atoms, 192 k-points, spin-polarised): 13 s (bands at 29 k-points) and 18 s (bands at 60 k-points) on 16 vCPUs (AMD EPYC).", "Our DFT code, PBEsol+U single point with band energies (18 atoms, 192 k-points, bands at 27 k-points, spin-polarised): 41 s on 4 vCPUs (AMD EPYC).", "Our DFT code, PBEsol+U DFPT permittivity and Born charges with their ground state (18 atoms, 128 k-points, further k-points of its own for the field's response, spin-polarised): 64 s on 16 vCPUs (AMD EPYC).", "phonopy, phonon spectrum and thermal properties from given force constants (18 atoms): 3 s on 4 vCPUs (AMD EPYC).", "phonopy, phonon density of states from given force constants (18 atoms): 2 s on 4 vCPUs (AMD EPYC).", "phonopy, phonon dispersion from given force constants (18 atoms): 2 s on 4 vCPUs (AMD EPYC).", "Together these used 22 vCPU-hours."]}}